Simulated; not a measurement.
{"formula": "La3SnTe2", "space_group": "C2/c", "property": "Mössbauer parameters", "of": {"nucleus": "119Sn"}, "method": {"name": "r²SCAN+rVV10", "program": "dft", "known_error": "In our tests its isomer shifts missed 27 measured ones by 0.12 mm/s on average, and its splittings were typically a quarter off, and too large for tin(II)."}, "notes": ["The parameters are for atoms at rest. Velocities are for the γ ray of 23.87 keV. The splitting has the sign of eQVzz, for the excited level's tabulated quadrupole moment Q of −132 mb (Stone, IAEA, INDC(NDS)-0833, 2021).", "The isomer shift is against CaSnO₃ or SnO₂, from the density at the nucleus by a straight line that is fitted to the measured shifts of 27 sites. How well it ranks similar crystals hasn't been tested.", "Spin–orbit coupling is left out, which can move the gradients at and beside Sn and Te. In our tests it moved some heavy elements' by next to nothing, and Bi's in Bi₂Se₃ by over half."], "structure": {"cell": {"a": 7.981, "b": 13.811, "c": 7.972, "beta": 109.62}, "sites": [["La", "4c", 0.25, 0.25, 0], ["La", "8f", 0.2405, 0.0802, 0.4989], ["Sn", "4e", 0, 0.914, 0.25], ["Te", "4e", 0, 0.2525, 0.25], ["Te", "4e", 0, 0.5828, 0.25]], "relaxed_in": "r²SCAN+rVV10", "starting_structure": "a calculated one from the Alexandria database"}, "values": {"sites": {"Sn": {"isomer_shift_mm_per_s": 1.97, "quadrupole_splitting_mm_per_s": 0.17, "Vzz_1e21_V_per_m2": -2.06, "asymmetry": 0.06, "Vzz_axis": "towards a neighbouring La"}}}, "ground_state": {"method": "r²SCAN+rVV10", "program": "dft", "energy_above_hull_meV_per_atom": 0, "magnetic_order": "none"}, "notes_on_the_results": {"notes": ["At Sn, a coarser mesh of k-points changes the quadrupole splitting by 0.01 mm/s.", "By Löwdin's projections, Sn's valence shell holds 1.40 s and 3.25 p electrons, of which the p orbital along the axis of Vzz holds 1.09 electrons, and the two across it 1.08 each on average. These counts move charge from anions to cations, so they compare only between sites with like neighbours, and to about 0.03 electron. In our tests an imbalance of under 0.2 electron followed the gradient poorly. In a few test crystals an s electron was worth about +3.6 mm/s of shift, and a p electron −0.4."]}, "run_times": {"this_property": ["r²SCAN+rVV10 single point with electric field gradients, 2 runs (12 atoms): 23 s (240 k-points) and 42 s (8×8×8 k-mesh) on 16 vCPUs (AMD EPYC).", "r²SCAN+rVV10 single point (12 atoms, 240 k-points): 23 s on 16 vCPUs (AMD EPYC).", "Together these used 23 vCPU-minutes."]}}